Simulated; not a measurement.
{"fragment": "Nb(CH3)3Cl2", "formula": "NbC3H9Cl2", "covered_by": "Si*, 21 in the cell, or 13.7 a nm²", "face": "NbSi₂(10-12)", "about": "Part of a network of reactions for the thermal atomic layer deposition of NbSi2 on itself. The slab was cut from the crystal at rev-vdW-DF2's lattice (a = 4.810, c = 6.607 Å), and is 7.6 Å thick, with its lowest 52% of atoms held and Si outermost. In rev-vdW-DF2 it had the lowest surface energy, by only 1 to 3%, of 24 endings of 6 low-index faces that aren't polar, each in its smallest cell, at chemical potentials midway between those of the film's equilibria with its two neighbouring solids. In rev-vdW-DF2's tests of this slab with Cl, CO and an adatom, a finer k-mesh than the energies' moved an energy of adsorption by up to 0.006 eV (0.5%), a wider cell (where the site was the same) by 0.01 eV (1.0%), and more held layers by 0.03 eV (2.5%), where the percentages are of those energies' mean size.", "method": "Plane-wave PAW DFT in our DFT code. rev-vdW-DF2 made the structures and vibrations, from starts that learned potentials proposed, and r²SCAN+rVV10, optB88-vdW and RPBE are single points on those structures. optB88-vdW is close kin to rev-vdW-DF2, so their agreement shows little. RPBE has no dispersion, so it binds large fragments too weakly, to the slab and to each other. A star marks what is adsorbed. Energies are electronic, with no zero-point energy unless they say so. PET-MAD ran with D3 dispersion. The slab is Nb27Si60, with its lowest 45 atoms held, in a cell of 1.53 nm² by 27.5 Å, with a dipole correction. Its k-mesh is 2×2 shifted for structures and 3×3 shifted for energies, which are extrapolated from a Gaussian smearing of 0.2 eV. Each energy had a search for lower electronic states. rev-vdW-DF2's also tested for a magnet, and the other methods have spin only where it found one. In a bond or a structure the slab's atoms are marked (s) and the layer's (l), and z is from the slab's highest atom under the layer alone. Atoms count as bonded within 1.22 times the sum of their covalent radii plus 0.1 Å, and hollows of different stacking aren't told apart. Wavenumbers are with the slab held still, so by the reduced mass the stretch of a bond to one of its atoms is too low, by up to about half where that atom is much the lighter. The layer is held still too, so the stretch of a heavy atom's bond to one of its light atoms can be several times too low. The layer serves as the surface. Its atoms stay near their places in the lowest arrangement found in which all touch the slab, and none of the slab's moves by over about 1.8 Å. Each energy is taken against that layer alone. Whatever the equation names is added to the whole layer. Whether such a layer would form, or last at a process's temperature, isn't tested here.", "the_layer_alone_in_rev-vdW-DF2": {"copies_by_their_bonds": {"Si to 1 Nb and 1 Si": 9, "Si to 1 Si": 4, "Si to 2 Nb and 2 Si": 2, "Si to 1 Nb and 3 Si": 2, "Si to 1 Nb and 2 Si": 2, "Si to 2 Nb and 1 Si": 1, "Si to 2 Si": 1}, "contacts_of_bonding_length_between_copies": {"Si–Si": 29}}, "known_errors": ["Against 9 binding energies of H, O and small molecules on Ru, Rh and Ir, derived from measurements, the mean absolute error was 0.33 eV (29% of the mean size) in rev-vdW-DF2, 0.49 (43%) in r²SCAN+rVV10, 0.33 (29%) in optB88-vdW and 0.29 (25%) in RPBE. In rev-vdW-DF2, all of them were too strong. RPBE's error is mostly that of NH₃ and two alkanes, which it binds too weakly or not at all. In rev-vdW-DF2, 7 differences between them of over 0.2 eV (0.61 on average) were 25% off, and 100% had the right sign. So rev-vdW-DF2 missed our pass mark (0.2 eV and 25%, with differences under 50% off and 85% right in sign). Trends between faces are barely tested. No measured case had a halogen, a precursor or a large ligand, or was on Mo or a compound.", "In all 26 whole reactions that were checked against tabulated enthalpies (of metal halides, carbonyls and RuO₄), all four methods put the way from the gaseous precursor to the film too far uphill, by a mean 1.6 to 1.9 eV a molecule (47% to 57% of the mean size). Their spread doesn't show this error, and how it's shared among the steps is unknown.", "That check is of clean faces. Among spectators only two values were checked, water's binding among O on Ru and CO's barrier to burning among O on Rh (with 0.44 of a layer, against the measured 0.5), and the mean absolute error was 0.18 eV (20% of the mean size) in rev-vdW-DF2, 0.33 (37%) in r²SCAN+rVV10, 0.18 (21%) in optB88-vdW and 0.27 (30%) in RPBE. These are too few for a pass.", "A lower arrangement may exist. A fragment that is no step's reactant has seldom had such a start.", "Of 161 random states and tops on covered faces, a search twice as long from another seed found one lower by over 0.1 eV for 29 (18%), by 1.12 eV at most, and only a higher one for 25. It found one for 1 of the 2 that had none.", "In 14 random cases with no spin in the narrower cells, VASP's r²SCAN+rVV10 gave the saddles' heights over their two ends within 0.008 eV of this program's on average (1.0% of their mean size), and 0.04 eV at worst."], "search": "The learned potential PET-MAD relaxed 112 starts, and then 96 changes to the lowest. The starts brought the free molecule down onto the layer, and as that could bond its centre to the surface, 72 more were docked. Another learned potential relaxed the lowest again, with more starts. DFT relaxed 5 of the proposed structures.", "reaction": "Nb(CH3)3Cl2(g) → Nb(CH3)3Cl2*", "its_energy_eV": {"covered": {"rev-vdW-DF2": -0.84, "r²SCAN+rVV10": -0.97, "optB88-vdW": -0.95, "RPBE": 0.3, "range": "1.27 eV, 166% of their mean size (0.13 eV without RPBE)", "signs": "differ, but only by RPBE's"}, "clean": {"rev-vdW-DF2": -1.72, "r²SCAN+rVV10": -1.68, "optB88-vdW": -1.56, "RPBE": 0.41}}, "rise_from_the_clean_face_eV": {"rev-vdW-DF2": 0.88, "r²SCAN+rVV10": 0.71, "optB88-vdW": 0.61, "RPBE": -0.11, "range": "0.99 eV, 171% of their mean size (0.27 eV without RPBE)", "signs": "differ, but only by RPBE's"}, "in_rev-vdW-DF2": {"bonded": "Nb to 1 Si; Cl to 1 Si", "bonded_on_the_clean_face": "Nb to 3 Nb and 3 Si; C to 1 Si; C to 1 Nb; H to 1 Nb; Cl to 1 Nb (×2)", "bonds_to_the_slab_Å": {"Nb1–Si(l)": [2.72], "Cl15–Si(l)": [2.26]}, "own_bonds_Å": {"Nb1–C2": 2.16, "Nb1–C6": 2.18, "Nb1–C10": 2.17, "Nb1–Cl14": 2.29, "Nb1–Cl15": 2.82}, "bader_charge_e": -0.44, "bader_charges_e": {"Nb1": 1.92, "C2": -0.42, "C6": -0.42, "C10": -0.41, "Cl14": -0.53, "Cl15": -0.68}, "work_function_eV": {"the_layer_alone": 4.68, "with_it": 4.36}, "structure_Å": "Nb1 0.00 0.00 5.08; C2 -0.87 -0.38 7.02; H3 -0.01 -0.29 7.70; H4 -1.30 -1.40 7.10; H5 -1.65 0.34 7.31; C6 0.16 -1.99 4.20; H7 1.11 -2.13 3.65; H8 -0.65 -2.48 3.63; H9 0.26 -2.52 5.17; C10 -0.50 2.10 4.79; H11 -0.43 2.39 5.87; H12 0.25 2.68 4.24; H13 -1.50 2.36 4.42; Cl14 2.25 0.35 5.24; Cl15 -2.78 -0.38 4.73; Si(l) -0.68 0.20 2.46; Si(l) -2.83 -0.83 2.51"}, "doubts": ["Some of these results are doubtful; see the notes after them."], "notes_on_the_results": {"doubts": ["In rev-vdW-DF2 1 of 5 starts of Nb(CH3)3Cl2* didn't stay as they were. The lowest of those became Nb(CH3)3Cl* + Cl*, 0.28 eV above the given state, which may be short-lived.", "In Nb(CH3)3Cl2* one Nb–Cl bond is 2.82 Å, against another's 2.29, so that ligand has nearly left."]}, "run_times": ["a search for a fragment's layers with the learned potential PET-MAD (120 atoms): 4,608 s on 16 vCPUs (AMD EPYC).", "anneals by molecular dynamics, and relaxations with a learned potential, and not DFT (108 atoms): 109 s on one shared H100.", "relaxations with a learned potential, and not DFT, 2 runs (108 to 123 atoms): 1 to 16 s each on one shared H100.", "rev-vdW-DF2 relaxation of a slab in our DFT code, 10 runs (108 to 123 atoms): 69 to 717 s each on 16 vCPUs (AMD EPYC, Intel Xeon).", "rev-vdW-DF2 single point on a slab in our DFT code, with a search for lower electronic states, 4 runs (108 to 123 atoms): 25 to 800 s each on 16 vCPUs (AMD EPYC, Intel Xeon).", "a search for a fragment's poses with the learned potential PET-MAD (123 atoms): 1,708 s on 16 vCPUs (AMD EPYC).", "r²SCAN+rVV10 single point on a slab in our DFT code, with a search for lower electronic states, 2 runs (108 to 123 atoms): 305 to 526 s each on 16 vCPUs (Intel Xeon).", "optB88-vdW single point on a slab in our DFT code, with a search for lower electronic states, 2 runs (108 to 123 atoms): 135 to 140 s each on 16 vCPUs (Intel Xeon).", "RPBE single point on a slab in our DFT code, with a search for lower electronic states, 2 runs (108 to 123 atoms): 73 to 109 s each on 16 vCPUs (Intel Xeon).", "rev-vdW-DF2 force constants of an adsorbate by finite differences in our DFT code, 3 runs (123 atoms): 565 to 1,232 s each on 16 vCPUs (AMD EPYC, Intel Xeon)."]}